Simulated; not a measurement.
{"formula": "Ag2WO4", "space_group": "Pnnm", "property": "the optical frequencies, with the atoms that move in each", "method": {"name": "lattice dynamics at Γ, starting from the crystal as relaxed in r²SCAN", "program": "our DFT code", "run_in": "r²SCAN", "as_run": ["Our DFT code calculated the vibrations at Γ by perturbation theory in r²SCAN, for the relaxed crystal."], "in_general": "The harmonic frequencies at the zone centre of the primitive cell are calculated in the ground state's own method and magnetic order, for a metal or an insulator. They leave out the longitudinal shift, anharmonicity and the rest of the zone, so they can't show that a crystal is stable. Against 15 or more crystals' measurements, r²SCAN's and HSE06's highest frequency was typically 2 or 3% off, more if soft. Our DFT code gives the force constants, or VASP the forces on displaced atoms, from which our own scripts take them. The scripts impose the crystal's symmetry and the acoustic sum rule, and find the modes.", "caveats": ["An imaginary frequency means that in r²SCAN the crystal would distort along that vibration."]}, "notes": ["Our DFT code calculated the vibrations at Γ by perturbation theory in r²SCAN, for the relaxed crystal."], "caution": "Some of these results are doubtful; see the notes after them.", "structure": {"cell": {"a": 6.169, "b": 10.136, "c": 12.125}, "sites": [["Ag", "2a", 0, 0, 0], ["Ag", "2c", 0, 0.5, 0], ["Ag", "4e", 0, 0, 0.2818], ["Ag", "8h", 0.0117, 0.2456, 0.1491], ["W", "4f", 0, 0.5, 0.3558], ["W", "4g", 0.4858, 0.7262, 0], ["O", "4g", 0.2961, 0.3896, 0], ["O", "4g", 0.3391, 0.916, 0], ["O", "8h", 0.1655, 0.6535, 0.3896], ["O", "8h", 0.1823, 0.1748, 0.3867], ["O", "8h", 0.1857, 0.4228, 0.2637]], "relaxed_in": "r²SCAN", "starting_structure": "a calculated one from the Materials Project"}, "values": {"lowest_optical_vibration_at_Γ_in_cm⁻¹": -23, "highest_vibration_at_Γ_without_the_longitudinal_shift_in_cm⁻¹": 890}, "notes_on_the_results": {"notes": ["Optical vibrations at Γ in cm⁻¹, each with the element that has the largest share of its kinetic energy: 23i (51% Ag), 14 (59% Ag), 16 (42% W), 26 (42% Ag), 30 (90% Ag), 33 (88% Ag), 37 (49% W), 38 (93% Ag), 39 (98% Ag), 40 (92% Ag), 45 (89% Ag), 45 (97% Ag), 46 (52% W), 46 (90% Ag), 49 (60% Ag), 50 (96% Ag), 51 (83% Ag), 52 (59% Ag), 52 (94% Ag), 52 (71% Ag), 53 (61% Ag), 55 (88% Ag), 56 (85% Ag), 57 (79% Ag), 58 (89% Ag), 59 (78% Ag), 60 (50% Ag), 61 (51% Ag), 64 (95% Ag), 65 (71% Ag), 66 (89% Ag), 67 (90% Ag), 69 (64% Ag), 71 (86% Ag), 74 (79% Ag), 78 (88% Ag), 79 (88% Ag), 80 (73% Ag), 80 (90% Ag), 84 (91% Ag), 85 (54% Ag), 85 (80% Ag), 88 (93% Ag), 100 (63% Ag), 105 (63% Ag), 109 (37% W), 110 (54% Ag), 111 (73% Ag), 113 (61% Ag), 116 (67% Ag), 116 (36% Ag), 116 (76% W), 119 (72% W), 121 (61% W), 125 (81% Ag), 125 (48% O), 127 (53% W), 128 (83% Ag), 138 (58% O), 153 (54% O), 155 (52% O), 161 (48% Ag), 163 (53% Ag), 164 (52% Ag), 164 (53% Ag), 165 (84% O), 167 (87% O), 173 (61% O), 176 (64% O), 185 (79% W), 186 (80% W), 189 (38% Ag), 193 (51% O), 194 (66% W), 196 (42% Ag), 208 (73% O), 209 (62% W), 209 (87% O), 209 (78% O), 210 (59% W), 214 (87% O), 215 (87% O), 216 (89% O), 231 (88% O), 232 (80% O), 234 (64% O), 238 (70% O), 250 (96% O), 266 (93% O), 268 (97% O), 268 (90% O), 287 (83% O), 293 (93% O), 293 (86% O), 297 (99% O), 298 (96% O), 308 (97% O), 322 (86% O), 325 (85% O), 329 (92% O), 335 (93% O), 338 (92% O), 340 (89% O), 341 (93% O), 345 (93% O), 345 (90% O), 346 (96% O), 349 (96% O), 355 (98% O), 357 (87% O), 361 (92% O), 364 (91% O), 364 (100% O), 381 (93% O), 381 (99% O), 383 (87% O), 388 (86% O), 389 (93% O), 393 (95% O), 393 (93% O), 400 (91% O), 402 (90% O), 411 (94% O), 429 (99% O), 434 (97% O), 437 (97% O), 439 (96% O), 473 (99% O), 476 (99% O), 476 (100% O), 477 (100% O), 505 (99% O), 507 (99% O), 550 (96% O), 552 (95% O), 556 (97% O), 571 (97% O), 590 (94% O), 593 (94% O), 632 (96% O), 639 (94% O), 662 (96% O), 663 (95% O), 672 (95% O), 698 (95% O), 743 (91% O), 748 (91% O), 750 (92% O), 777 (92% O), 778 (91% O), 779 (92% O), 783 (92% O), 790 (91% O), 793 (92% O), 804 (91% O), 807 (91% O), 809 (91% O), 863 (98% O), 866 (98% O), 868 (97% O), 876 (97% O), 887 (98% O), 887 (97% O), 888 (97% O), 890 (97% O). In a polar crystal these are the transverse frequencies.", "An imaginary frequency means that in r²SCAN the crystal would distort along that vibration. Moving the atoms along the vibration at 23i cm⁻¹ would lower the space group to P2_1/c.", "By site, the lowest vibration's kinetic energy is 36% Ag3, 17% O5, 15% Ag4, 11% W1 and 10% W2.", "With an imaginary vibration, no element's frequency in step with its copies is given, nor the root mean square of all."]}, "run_times": {"this_calculation": ["Our DFT code, r²SCAN DFPT Γ-point phonons with their ground state (56 atoms, 24 k-points): 6.5 min on 16 vCPUs (AMD EPYC)."]}}